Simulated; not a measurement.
{"formula": "Fe5B2", "space_group": "Cmmm", "property": "Bader charges", "method": {"name": "r²SCAN, with Bader's analysis of the density", "program": "our DFT code", "known_error": "In our tests on over 100 crystals, our DFT code's and VASP's mean charges of an element differed by 0.01 e in the median, and by about 0.3 e at most, in perchlorates, where our DFT code's match a calculation with all the electrons."}, "notes": ["Sites are numbered by element in the order of the structure's list, and are given only where an element's atoms differ by 0.05 e or more.", "A Bader charge is not an oxidation state: in a salt it's usually smaller, and in an alloy it also counts how the atoms share the space.", "Our own script averages the atoms' charges, and gives any maximum of the density on a bond between two like atoms of a non-metal or metalloid to those atoms.", "Electrons between the atoms, as in an electride, count as an atom's unless the density has a maximum there.", "The remaining notes are on the crystal's structure and ground state.", "r²SCAN puts the magnetic metals Cr, Fe and Co too low in energy beside many of their compounds, so one that has been made can seem unstable, most of all where that element is among its competing phases.", "r²SCAN can give a metal moments that are too large, or that the real one lacks, and can choose the wrong order."], "structure": {"cell": {"a": 2.9, "b": 16.402, "c": 2.862}, "sites": [["Fe", "2a", 0, 0, 0], ["Fe", "4i", 0, 0.1797, 0], ["Fe", "4j", 0, 0.4138, 0.5], ["B", "4j", 0, 0.2805, 0.5]], "relaxed_in": "r²SCAN", "starting_structure": "a calculated one from the Alexandria database"}, "values": {"mean_charges_e": {"Fe": 0.22, "B": -0.56}, "charges_of_unlike_sites_e": {"Fe1": -0.01, "Fe2": 0.41, "Fe3": 0.15}, "mean_basin_volumes_Å3": {"Fe": 10.7, "B": 7.3}}, "ground_state": {"method": "r²SCAN", "program": "our DFT code", "energy_above_hull_meV_per_atom": 21, "magnetic_order": "ferromagnetic"}, "run_times": {"this_property": ["Our DFT code, r²SCAN single point with Bader charges (7 atoms, 1,260 k-points, spin-polarised): 28 s on 16 vCPUs (AMD EPYC)."]}}